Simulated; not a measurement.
{"formula": "Ti2Pd2AlSb", "space_group": "I-42d", "property": "elastic stiffness", "method": {"name": "r²SCAN, from the stresses under strains of about 1% with the atoms relaxed, at 0 K", "program": "dft", "known_error": "In our tests of r²SCAN on semiconductors and insulators without moments, the bulk modulus was typically 6% from the measured one (167 crystals), and the shear modulus 4%, mostly too high (57)."}, "notes": ["The constants are the independent ones, in Voigt's notation, with x along a and y in the plane of a and b.", "The first three moduli are a polycrystal's, as Hill's means of Reuss's and Voigt's bounds, and they give the sound speeds and the Debye temperature. The hydrostatic bulk modulus is a single crystal's, in the limit of zero pressure. The minimum conductivity is Cahill's estimate of what vibrations alone would carry in the same solid fully disordered, at high temperature, and isn't the crystal's.", "An elastically stable crystal can still have unstable vibrations.", "The values leave out spin–orbit coupling.", "The remaining notes are on the crystal's structure and ground state.", "In an intermetallic compound, boride, carbide or silicide of a transition metal, the gap in r²SCAN can be too wide as well as too narrow."], "structure": {"cell": {"a": 6.075, "c": 12.145}, "sites": [["Ti", "8c", 0, 0, 0.2448], ["Pd", "8d", 0.2383, 0.25, 0.125], ["Al", "4a", 0, 0, 0], ["Sb", "4b", 0, 0, 0.5]], "relaxed_in": "r²SCAN", "starting_structure": "a calculated one from the Open Quantum Materials Database"}, "values": {"bulk_modulus_GPa": 131, "shear_modulus_GPa": 55.5, "young_modulus_GPa": 146, "poisson_ratio": 0.32, "elastically_stable": true, "elastic_constants_GPa": {"C11": 188, "C12": 106, "C13": 103, "C33": 184, "C44": 68.3, "C66": 66.5}, "density_g_per_cm3": 6.78, "hydrostatic_bulk_modulus_GPa": 131, "bulk_modulus_bounds_GPa": [131, 131], "shear_modulus_bounds_GPa": [53.8, 57.1], "universal_anisotropy_index": 0.3, "bulk_over_shear_modulus": 2.37, "young_moduli_along_x_y_z_GPa": [112, 112, 111], "linear_compressibilities_along_x_y_z_per_TPa": [2.47, 2.47, 2.66], "longitudinal_sound_speed_km_per_s": 5.51, "transverse_sound_speed_km_per_s": 2.86, "mean_sound_speed_km_per_s": 3.2, "debye_temperature_K": 359, "minimum_lattice_thermal_conductivity_W_per_m_K": 0.89}, "ground_state": {"method": "r²SCAN", "program": "dft", "energy_above_hull_meV_per_atom": 59, "magnetic_order": "none"}, "run_times": {"this_property": ["r²SCAN relaxation in a fixed cell for the elastic constants, 5 runs (12 atoms, 245 k-points): from 9 s (1 step) to 39 s (4 steps) on 16 vCPUs (AMD EPYC), summing to 2.3 min."]}}